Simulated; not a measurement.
{"formula": "MoO3", "space_group": "Pc", "property": "lattice thermal conductivity", "of": {"temperature_K": 300}, "method": {"name": "the phonons' Boltzmann equation with three-phonon, four-phonon and isotope scattering, and wave-like tunnelling between branches, on forces from r²SCAN", "program": "The DFT code, phono3py 4.13 and FourPhonon 1.3, with our own scripts for the force constants", "known_error": "In our test of r²SCAN near 300 K on 44 crystals that are bonded in three dimensions, it lay typically 13% above single crystals' measured values and 50% above polycrystals', and one in ten was off by a factor of 2."}, "notes": ["The conductivity is a mean over directions, for the perfect lattice as it is at 0 K, whether or not that survives to this temperature.", "The force constants were fitted to the forces in 142 randomly displaced supercells, with Born charges found by perturbation theory with r²SCAN.", "The strongest bonds set the cubic forces' share, which says little of a loosely held atom.", "The carriers' medians are weighted by the heat that each mode carries, and that of the free path needn't be the product of the other two. These medians follow whichever modes still carry the heat, so more scattering can raise them.", "Branches are counted from the lowest at each wavevector.", "The phonons' mesh has 405 wavevectors, and a listed mode's share of the heat is that of all its equivalent wavevectors together. The modes nearest Γ also stand for the longer waves that the mesh misses, so their shares, and those of the lowest frequencies, depend on the mesh.", "Tunnelling between branches is in the conductivity, and is left out of the shares of the heat and of the medians.", "An element's sites are numbered in the order in which the structure lists them.", "Wavevectors q are in the reciprocal axes of the conventional cell.", "The remaining notes are on the crystal's structure and ground state.", "The gap in r²SCAN is typically 20 to 30% too narrow, by our tests."], "caution": "The crystal's structure or ground state is in some doubt; see the notes after the results.", "structure": {"cell": {"a": 5.341, "b": 5.375, "c": 9.215, "beta": 124.83}, "sites": [["Mo", "2a", 0, 0.2418, 0], ["Mo", "2a", 0.4997, 0.2448, 0.4857], ["O", "2a", 0.2611, 0.4668, 0.4858], ["O", "2a", 0.3242, 0.0316, 0.9849], ["O", "2a", 0.3841, 0.2579, 0.264], ["O", "2a", 0.7641, 0.2426, 0.7688], ["O", "2a", 0.8202, 0.4669, 0.0487], ["O", "2a", 0.8862, 0.0355, 0.5488]], "relaxed_in": "r²SCAN", "starting_structure": "a calculated one from the Materials Project"}, "values": {"conductivity_W_per_m_K": 4.5, "conductivity_by_axis_W_per_m_K": {"a": 4.0, "b": 5.2, "c": 4.8}, "principal_conductivities_W_per_m_K": [3.5, 4.8, 5.2], "isotopically_pure_conductivity_W_per_m_K": 4.6, "conductivity_in_100_nm_grains_W_per_m_K": 3.9, "conductivity_by_axis_within_one_100_nm_grain_W_per_m_K": {"a": 3.5, "b": 4.5, "c": 4.1}, "frequency_below_which_heat_is_carried_in_100_nm_grains_cm-1": {"50%": 92, "90%": 304}, "percent_of_heat_by_the_lowest_three_branches_in_100_nm_grains": 54, "lattice_thermal_diffusivity_mm2_per_s": 2.1, "isochoric_heat_capacity_MJ_per_m3_K": 2.21, "heat_carriers": {"median_free_path_nm": 9.8, "median_speed_km_per_s": 2.9, "median_lifetime_ps": 3.3, "percent_of_heat_capacity_that_carries_half_the_heat": 3.5}, "frequency_below_which_heat_is_carried_cm-1": {"50%": 84, "90%": 262}, "percent_of_heat_by_frequency_cm-1": {"0 to 50": 22, "50 to 100": 40, "100 to 150": 19, "150 to 200": 6, "200 to 250": 3, "250 to 300": 2, "300 to 350": 2, "350 to 400": 2, "over 400": 4}, "percent_of_heat_by_branch": {"1": 20, "2": 24, "3": 15, "4": 5, "5": 4, "6": 4, "7 to 48": 28}, "modes_that_carry_the_most_heat": [{"branch": 2, "at": "q = (0, 0, 1/5)", "equivalent_wavevectors": 2, "frequency_cm-1": 30, "speed_km_per_s": 3.2, "lifetime_ps": 35, "percent_of_heat": 1.6}, {"branch": 2, "at": "q = (1/9, 1/9, 0)", "equivalent_wavevectors": 4, "frequency_cm-1": 35, "speed_km_per_s": 3.4, "lifetime_ps": 16, "percent_of_heat": 1.4}, {"branch": 2, "at": "q = (1/9, 1/9, −1/5)", "equivalent_wavevectors": 4, "frequency_cm-1": 37, "speed_km_per_s": 3.6, "lifetime_ps": 13, "percent_of_heat": 1.2}, {"branch": 3, "at": "q = (1/9, 0, −1/5)", "equivalent_wavevectors": 2, "frequency_cm-1": 37, "speed_km_per_s": 4.7, "lifetime_ps": 12, "percent_of_heat": 1.2}, {"branch": 2, "at": "q = (0, 1/9, 0)", "equivalent_wavevectors": 2, "frequency_cm-1": 32, "speed_km_per_s": 4.8, "lifetime_ps": 13, "percent_of_heat": 1.2}, {"branch": 1, "at": "q = (0, 1/9, 0)", "equivalent_wavevectors": 2, "frequency_cm-1": 20, "speed_km_per_s": 3.1, "lifetime_ps": 31, "percent_of_heat": 1.2}, {"branch": 3, "at": "q = (0, 1/9, 1/5)", "equivalent_wavevectors": 4, "frequency_cm-1": 55, "speed_km_per_s": 5.0, "lifetime_ps": 6.2, "percent_of_heat": 1.1}, {"branch": 2, "at": "q = (1/9, 0, −1/5)", "equivalent_wavevectors": 2, "frequency_cm-1": 33, "speed_km_per_s": 4.3, "lifetime_ps": 13, "percent_of_heat": 1.1}], "heat_capacity_weighted_anharmonic_linewidth_percent_of_frequency": 2.1, "cubic_forces_at_classical_thermal_displacements_percent_of_harmonic": 14, "four_phonon_percent_of_heat_carrying_phonons_scattering": 10, "tunnelling_percent_of_conductivity": 10}, "ground_state": {"method": "r²SCAN", "program": "dft", "energy_above_hull_meV_per_atom": 15, "magnetic_order": "none"}, "notes_on_the_results": {"notes": ["The direction of the lowest principal value lies 1° from the normal to b and c.", "The conductivity would be 11% higher without four-phonon scattering, and 3% lower in the relaxation-time approximation.", "Our own correction for the longest sound waves, which phono3py's mesh samples poorly, gives 8% of the conductivity.", "The grains' walls are taken to scatter every phonon. The conductivity in grains includes 0.47 W/(m K) of tunnelling, which was calculated again with the walls' scattering added to the modes' widths. The values by axis within one grain include tunnelling.", "Tunnelling isn't calculated again for the mean values without four-phonon scattering and with one isotope of each element, but is held at 0.47 W/(m K).", "By the fitted force constants, the lowest optical mode at Γ is 61 cm⁻¹, with 95% of its kinetic energy on O (25% on O3 and 22% on O4); and the lowest mode of the waves that double the cell, at q = (0, 0, 1/2), is 60 cm⁻¹, with 67% of its kinetic energy on Mo (34% on Mo1 and 33% on Mo2) and 33% on O. A mode can be low because its atoms are heavy, so these shares needn't show which atom is held most loosely.", "A separate calculation of its harmonic spectrum, by frozen waves, found no imaginary mode at its own wavevectors.", "The remaining notes are on the crystal's structure and ground state.", "The crystal's relaxation began in space group P1 with 16 atoms in the primitive cell, and ended within 0.03 Å of the higher symmetry of space group Pc.", "The crystal lies 15 meV per atom above another structure of this formula, one from the Materials Project in space group P2_1/c."]}, "run_times": {"this_property": ["Drawing of randomly displaced supercells: 2 s on 4 vCPUs (AMD EPYC).", "r²SCAN single point, 92 runs: from 7 s (80 atoms, 3 k-points) to 15 s (80 atoms, 6 k-points) on 16 vCPUs (AMD EPYC), summing to 16 min.", "r²SCAN single point, 54 runs: from 12 s to 29 s (both of those: 48 atoms, 2×2×2 k-mesh) on 4 vCPUs (AMD EPYC), summing to 16 min.", "r²SCAN DFPT permittivity and Born charges with their ground state (16 atoms, 64 k-points, further k-points of its own for the field's response): 29 s on 16 vCPUs (AMD EPYC).", "phono3py and FourPhonon, phonon Boltzmann transport with three-phonon scattering and randomly sampled four-phonon processes, after a fit of force constants to given forces (16 atoms, 405 three-phonon q-points): 7.3 min on 16 vCPUs (Intel Xeon).", "Together these used 7.3 vCPU-hours."]}}